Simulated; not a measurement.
{"formula": "Ti2CrIr", "space_group": "P4/mmm", "property": "Mössbauer parameters", "of": {"nucleus": "193Ir"}, "method": {"name": "r²SCAN", "program": "dft", "known_error": "These runs use the DFT code's usual PAW data, as the ground state did."}, "notes": ["The hyperfine field rests on the calculated magnetic order, leaves out its orbital and dipolar parts, which can be as large, and isn't given as a value. It has hardly been tested at this nucleus, and may be several times off.", "Spin–orbit coupling is left out, which can move the gradients at and beside Ir. In our tests it moved some heavy elements' by next to nothing, and Bi's in Bi₂Se₃ by over half.", "The gradients are those of the magnetic state, whose order, uneven filling of the orbitals or slight distortion can give a site a gradient or an asymmetry that the structure's symmetry forbids.", "The remaining notes are on the crystal's structure and ground state.", "r²SCAN puts the magnetic metals Cr, Fe and Co too low in energy beside many of their compounds, so one that has been made can seem unstable, most of all where that element is among its competing phases.", "r²SCAN can give a metal moments that are too large, or that the real one lacks, and can choose the wrong order."], "caution": "The crystal's structure or ground state is in some doubt; see the notes after the results.", "values": {"sites": {"Ir": {"isomer_shift_mm_per_s": 1.36, "quadrupole_splitting_mm_per_s": -2.44, "Vzz_1e21_V_per_m2": -15.8, "asymmetry": 0, "Vzz_axis": "along c", "contact_hyperfine_field_T": null}}}, "structure": {"cell": {"a": 3.044, "c": 6.216}, "sites": [["Ti", "2g", 0, 0, 0.2422], ["Cr", "1c", 0.5, 0.5, 0], ["Ir", "1d", 0.5, 0.5, 0.5]], "relaxed_in": "r²SCAN", "starting_structure": "a calculated one from the Open Quantum Materials Database"}, "ground_state": {"method": "r²SCAN", "program": "dft", "energy_above_hull_meV_per_atom": 33, "magnetic_order": "ferromagnetic", "kind_of_order_is_decided_in_this_method": false}, "notes_on_the_results": {"notes": ["The parameters are for atoms at rest. Velocities are for the γ ray of 73 keV. The splitting has the sign of eQVzz, for the ground level's tabulated quadrupole moment Q of +751 mb (Stone, IAEA, INDC(NDS)-0833, 2021).", "At Ir the calculation gives a contact hyperfine field of +9.5 T, counted as positive along the crystal's net spin moment.", "By Löwdin's projections in the DFT code, Ir's d orbitals hold 8.00 electrons, and dxy + dx²−y² − (dxz + dyz)/2 − dz² is +0.02, with z along the axis of Vzz. These counts move charge from anions to cations, so they compare only between sites with like neighbours, and to about 0.03 electron. A positive imbalance makes Vzz more positive, but uneven p orbitals, which aren't counted, often outweigh it.", "The isomer shift is against Ir metal, from the density at the nucleus by a straight line that is fitted to the measured shifts of 7 sites. So few sites make the known error itself unsure, and five of them are complex ions, which we calculated in salts of our own choice.", "The remaining notes are on the crystal's structure and ground state.", "Another structure of this formula, one from the Materials Project in space group Fm-3m, lies 26 meV per atom below the crystal.", "The magnetic order is undecided, since the lowest states are too close to rank with confidence."]}, "run_times": {"this_property": ["r²SCAN single point with electric field gradients (4 atoms, 17,496 k-points, spin-polarised): 54 s on 16 vCPUs (Intel Xeon).", "r²SCAN single point with electric field gradients on a coarser k-mesh as a check (4 atoms, 6,498 k-points, spin-polarised): 82 s on 4 vCPUs (Intel Xeon).", "r²SCAN single point (4 atoms, 3,872 k-points, spin-polarised): 2.8 min on 4 vCPUs (Intel Xeon).", "Together these used 31 vCPU-minutes."]}}